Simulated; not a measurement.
{"formula": "Bi3B5O12", "space_group": "Pnma", "property": "point defect", "of": {"defect": "B vacancy", "site": ["B", "8d", 0.1285, 0.5954, 0.2313]}, "method": {"name": "r²SCAN+rVV10 supercell at one k-point, searched from several starting structures in PBEsol, corrected for its size, and set against HSE06's band edges", "program": "VASP 6.6.1, with our DFT code for the band edges and the permittivity, and pydefect 0.10.1 for the correction"}, "notes": ["Only the nearest neighbours are listed, so longer bonds may be left out. In such a compound of Bi, HSE06's gap may be too wide as well as too narrow, and the levels' depths err with it. The edges' error also passes into the formation energies of charged states, and of those with a shallow or localised carrier.", "The remaining notes are on the crystal's structure and ground state.", "Without spin–orbit coupling, a wide gap in r²SCAN+rVV10 of an oxide of Bi is typically within about 10% of the measured edge of absorption.", "With spin–orbit coupling a gap in r²SCAN+rVV10 is usually too narrow, so it needn't be nearer the real one than the gap without."], "caution": "Some of these results are doubtful; see the notes after them.", "values": {"host_band_gap_eV": 4.7, "stable_charges": [1, 0, -1, -3], "transition_levels": [{"charges": "+1/0", "above_valence_band_eV": 0.93, "below_conduction_band_eV": 3.77}, {"charges": "0/-1", "above_valence_band_eV": 1.21, "below_conduction_band_eV": 3.49}, {"charges": "-1/-3", "above_valence_band_eV": 1.49, "below_conduction_band_eV": 3.21}], "formation_energy_with_fermi_level_at_valence_band_top_eV": {"+1": 2.56, "0": 3.49, "-1": 4.7, "-2": 6.29, "-3": 7.67}, "formation_energy_with_fermi_level_in_mid_gap_eV": 0.62, "growth_for_these_energies": {"favours_the_defect": "most", "chemical_potentials_from_elements_at_0_K_eV": {"B": -5.08}, "in_equilibrium_with": ["the phases into which the crystal would decompose, in its place", "O₂ gas at 1000 K and 1 bar", "solid BiB₃O₆ from the Materials Project", "solid Bi₄B₆O₁₅ from the Materials Project"]}, "opposite_growth": {"chemical_potentials_from_elements_at_0_K_eV": {"B": -3.2}, "in_equilibrium_with": ["the phases into which the crystal would decompose, in its place", "elemental Bi", "solid BiB₃O₆ from the Materials Project", "solid Bi₄B₆O₁₅ from the Materials Project"], "adds_to_formation_energy_eV": 1.88}, "unpaired_electrons": {"+1": 0, "0": 1, "-1": 0, "-3": 0}}, "structure": {"cell": {"a": 6.524, "b": 7.714, "c": 18.446}, "sites": [["Bi", "4c", 0.0374, 0.25, 0.1857], ["Bi", "8d", 0.0136, 0.5149, 0.5968], ["B", "4c", 0.2043, 0.25, 0.9888], ["B", "4c", 0.3315, 0.25, 0.4812], ["B", "4c", 0.4352, 0.25, 0.6109], ["B", "8d", 0.1285, 0.5954, 0.2313], ["O", "4c", 0.0291, 0.25, 0.0405], ["O", "4c", 0.1378, 0.25, 0.9141], ["O", "4c", 0.1849, 0.25, 0.4265], ["O", "4c", 0.276, 0.25, 0.5532], ["O", "4c", 0.3399, 0.25, 0.1476], ["O", "4c", 0.3789, 0.25, 0.7692], ["O", "8d", 0.1126, 0.5932, 0.1569], ["O", "8d", 0.1488, 0.057, 0.2666], ["O", "8d", 0.1739, 0.5914, 0.5011]], "relaxed_in": "r²SCAN+rVV10", "starting_structure": "a calculated one from the Materials Project"}, "ground_state": {"method": "r²SCAN+rVV10", "program": "our DFT code", "energy_above_hull_meV_per_atom": 16, "magnetic_order": "none"}, "notes_on_the_results": {"notes": ["Charges from +1 to −3 were calculated, in a supercell of 160 atoms whose images lie 10.1 Å apart. There, at one mean-value k-point, away from Γ, VASP relaxed 38 defect structures with PBEsol, and then, with r²SCAN+rVV10, the best at each charge that the defect held. A relaxation stops, often at its first step in the second functional, once it is predicted to gain under 4 meV more in the first or 8 meV in the second, and that gain is counted. One that runs out of steps may have up to 50 meV left. The size correction (after Kumagai and Oba) uses a static permittivity of 9.3 to 16.3 by axis. Of two sites it is on the one that is lowest at a charge of −3, by 1.81 eV in PBEsol. Its other charges were started only there, and on another site its levels may differ. Of the four sites that B has, only three were calculated.", "Aligned by the mean electrostatic potential, HSE06's valence-band top lies 0.57 eV below r²SCAN+rVV10's, and its conduction-band bottom 0.31 eV above r²SCAN+rVV10's, whose gap is 3.82 eV with the supercell's settings. These values leave out spin–orbit coupling, which narrows the ground state's gap by 0.42 eV. Unless it is said below, a deep level stays put while those edges move, so its depth changes by that edge's shift.", "The level (−1/−3) takes more than one electron at once (negative U), and there the charge −2 lies 0.11 eV higher.", "At a charge of −3, one O atom nearby moves 1.4 Å away from the site, and then has 2 B at 1.37 to 1.52 Å. At a charge of −1, one O atom nearby moves 1.5 Å away from the site, and then has 2 B at 1.37 to 1.49 Å, while one other O atom moves 1.0 Å towards the site, and two O have formed a bond of 1.50 Å. At a charge of 0, with one unpaired electron and 89% of the atoms' spin on two O, one O atom nearby moves 1.4 Å away from the site, and then has 2 B at 1.36 to 1.51 Å, while one other O atom moves 1.1 Å towards the site, and two O have formed a bond of 1.35 Å. At a charge of +1, one O atom nearby moves 1.6 Å, into the empty site, and then has 2 O at 1.46 Å.", "These energies put the crystal 16 meV per atom above its competing phases of other formulas, which is within the functional's error, so it is taken as level with them, which narrows the chemical potentials' range or fixes them.", "At a charge of −1 the defect can capture an electron from the conduction-band bottom, which frees 3.10 eV. Its luminescence isn't settled, since with the atoms held the charge of −2 didn't stay on the defect, so these numbers are only for information. The atoms then move, by 8.0 amu^½ Å in mass-weighted distance, and give 3.28 eV to phonons, which is more than that, so it gives off no light. Of that relaxation, 0.11 eV is the correction for the cell's size, mostly for the ions' polarisation beyond it. The motion and its forces are only those within the cell. By the forces that set off that motion, the phonons' mean energy is 14 meV, and so the Huang–Rhys factor is 231. The two states' parabolas cross 0.00 eV up, which is the classical barrier to capture without light. Any error in HSE06's gap passes into these energies. This capture is at the level (−1/−2), 1.60 eV above the valence-band top and 3.10 eV below the conduction-band bottom. That isn't among the levels above, since the state at a charge of −2 misses being stable by 0.11 eV where it comes nearest. In that state, with one unpaired electron and 73% of the atoms' spin on one O, one O atom nearby moves 1.4 Å away from the site, and then has 2 B at 1.37 to 1.51 Å.", "It didn't settle on every site, so a lower one may have been missed. At a charge of −1 or above, the vacancy's holes can bond the anions around it in many ways. So further starting structures brought those anions together, or moved one towards the empty site. The most promising new structures, if any, were also relaxed in r²SCAN+rVV10, and count where it finds them clearly lower. A still lower one isn't ruled out.", "O₂ is taken as no richer than at 1000 K and 1 bar, and all else is at 0 K. With the Fermi level less than 2.14 eV below the conduction-band bottom its energy is below zero, so it would form until it had pushed the Fermi level back.", "The remaining notes are on the crystal's structure and ground state.", "The ground state's band edges weren't searched for again with spin–orbit coupling, so its gap with that may be too wide."], "on_the_method": {"known_error": "This sort of defect wasn't checked systematically, but donors' levels deeper than 0.1 eV were 0.4 eV from measured ones on average, and anion vacancies' 0.6 eV; formation energies were 0.5 eV off for Schottky and Frenkel pairs, nearly all in halides, and a like calculation of neutral oxygen vacancies was 0.8 eV off."}}, "run_times": {"this_property": ["Our DFT code, r²SCAN single point, 2 runs (80 atoms): 17 s (12 k-points) and 36 s (48 k-points) on 16 vCPUs (AMD EPYC).", "Our DFT code, r²SCAN single point with band energies, 3 runs (80 atoms, 12 k-points): from 23 s (bands at 7 k-points) to 51 s (bands at 22 k-points) on 16 vCPUs, summing to 1.7 min.", "Our DFT code, HSE06 single point with band energies (80 atoms, 9 k-points, bands at 5 k-points): 8.7 min on 32 vCPUs (AMD EPYC).", "Our DFT code, r²SCAN single point with band energies (80 atoms, 30 k-points, bands at 4 k-points): 28 s on 16 vCPUs (Intel Xeon Platinum 8375C).", "Our DFT code, r²SCAN DFPT Γ-point phonons, permittivity and Born charges with their ground state (80 atoms, 12 k-points, further k-points of its own for the field's response): 4.8 min on 16 vCPUs (AMD EPYC).", "pydefect, finite-size charge corrections, 43 runs: 2 to 4 s each on 4 vCPUs, summing to 2.3 min.", "Its runs, timed or not, include those on the perfect crystal, and any on an element, but not those behind its hull of competing phases."]}}